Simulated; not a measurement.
{"formula": "YAl3N4", "space_group": "Cm", "property": "a dopant's or impurity's charge states, levels and formation energy", "of": {"defect": "Bi on Y's site"}, "series": ["Guests on Y's site in YAl3N4 (Cm)", "Bi on Y's site in different crystals"], "results": {"r²SCAN": {"method": {"name": "r²SCAN supercell at one k-point, searched from several starting structures in PBEsol, corrected for its size, and set against HSE06's band edges, with the energies of the states that are stable or nearly so from a larger supercell of 144 atoms", "program": "VASP 6.6.1 for the supercells and the alignment of the band edges, and our DFT code for the host's permittivities, gap in HSE06 and competing phases, with our own scripts for the search, the relaxations and the size correction", "known_error": "As it's run here, against 16 measured levels of s and p elements on a site (12 in Si or Ge), this method was 0.09 eV off on average, or 7% of the gap (34% at worst), where guessing mid-gap is 31% off. That passed our mark. It gave no value for 2 more. The tests of the method as it's run here weren't blind: the calculation, and our rules for which values count, were refined after results on those cases had been seen, though nothing was fitted to them. Formation energies were checked only for 8 interstitial 3d metals in Si, and were 0.43 eV (16%) from measured ones on average, and mostly too low.", "formation_energies": "They are VASP's, all lowered by 0.07 eV, which is our DFT code's difference from it on single points at a charge of +1, each with its own elements. That is because VASP's PAW files here are lighter."}, "values": {"host_band_gap_in_HSE06_eV": 3.71, "stable_charges": [2, 1, 0, -1], "transition_levels": [{"charges": "+2/+1", "above_valence_band_eV": 1.61, "below_conduction_band_eV": 2.1}, {"charges": "+1/0", "above_valence_band_eV": 2.3, "below_conduction_band_eV": 1.41}, {"charges": "0/-1", "above_valence_band_eV": 3.69, "below_conduction_band_eV": 0.02}], "formation_energy_with_fermi_level_at_valence_band_top_eV": {"+2": -0.88, "+1": 0.73, "0": 3.03, "-1": 6.72, "-2": 10.86}, "formation_energy_with_fermi_level_in_mid_gap_eV": 2.58, "growth_for_these_energies": {"favours_the_defect": "most", "chemical_potentials_from_elements_at_0_K_eV": {"Bi": 0.0, "Y": -2.89}, "in_equilibrium_with": ["the phases into which the crystal would decompose, in its place", "elemental Bi", "N₂ gas at 1000 K and 1 bar", "solid YN from the Materials Project"]}, "unpaired_electrons": {"+2": 0, "+1": 1, "0": 0, "-1": 1}}, "bader_charges": {"method": "Bader's partition of r²SCAN's density in our DFT code, on VASP's structures and spins, in units of e. They are usually much smaller than formal charges.", "by_the_cell's_charge": {"+2": {"guest": 1.85, "atom_that_it_replaces": 1.93, "nearest_neighbours": [{"element": "N", "count": 4, "mean_charge": -1.92, "in_the_perfect_crystal": -2.27}]}, "+1": {"guest": 1.56, "atom_that_it_replaces": 1.93, "nearest_neighbours": [{"element": "N", "count": 4, "mean_charge": -2.02, "in_the_perfect_crystal": -2.27}]}, "0": {"guest": 1.38, "atom_that_it_replaces": 1.93, "nearest_neighbours": [{"element": "N", "count": 4, "mean_charge": -2.15, "in_the_perfect_crystal": -2.27}]}, "−1": {"guest": 0.91, "atom_that_it_replaces": 1.93, "nearest_neighbours": [{"element": "N", "count": 4, "mean_charge": -2.19, "in_the_perfect_crystal": -2.27}]}}}, "second_code": {"method": "Our DFT code repeated the stable states in r²SCAN as single points on VASP's structures and spins, with its own PAW files and its own energies of the elements. It then searched each for a lower electronic state, with the spin free and the atoms held. The structures, the band edges, any change in a larger supercell and any hydrogen-like estimate are taken from the first calculation, so those aren't checked.", "levels_above_valence_band": {"(+2/+1)": {"VASP_eV": 1.61, "dft_eV": 1.7, "difference_as_percent_of_the_gap": 2.4}, "(+1/0)": {"VASP_eV": 2.3, "dft_eV": 2.34, "difference_as_percent_of_the_gap": 1.1}, "(0/−1)": {"VASP_eV": 3.69, "dft_eV": 3.71, "difference_as_percent_of_the_gap": 0.4}}, "formation_energy_from_the_elements_in_mid_gap": {"VASP_eV": 5.54, "dft_eV": 5.47, "difference_as_percent": -1.2}, "search_by_charge": {"+2": "It found no state more than 0.05 eV lower.", "+1": "It found no state more than 0.05 eV lower.", "0": "It found no state more than 0.05 eV lower.", "−1": "It found no state more than 0.05 eV lower."}}, "g0w0": {"method": "Our DFT code ran G₀W₀ from r²SCAN, without spin–orbit coupling, on the host's own cell, with a k-mesh of 4×3×4, and on the defect's closed shells, with the supercell's 72 sites and one k-point. A closed shell's quasiparticle gives the level with the atoms held, and our own code corrects that for the cell's size, taking its charge as a point. VASP's energy of the relaxation that follows is added where an electron leaves, and subtracted where one arrives. A level that takes several electrons at once is the mean of its steps. These levels weren't converged in the cell's size or checked against measurements, and a d or f level can depend strongly on the functional from which G₀W₀ starts.", "host's_gap_eV": 4.09, "levels": {"(+2/+1)": {"r²SCAN's_level_as_percent_of_HSE06's_gap": 43, "G₀W₀'s_level_above_its_valence_band_eV": 1.67, "as_percent_of_its_gap": 41, "steps": [{"from_charge": 2, "to_charge": 1, "G₀W₀'s_level_with_the_atoms_held_eV": 2.34, "r²SCAN's_relaxation_energy_eV": 0.7, "change_in_a_larger_supercell_eV": 0.03}]}, "(+1/0)": {"r²SCAN's_level_as_percent_of_HSE06's_gap": 62, "G₀W₀'s_level_above_its_valence_band_eV": 2.32, "as_percent_of_its_gap": 57, "steps": [{"from_charge": 0, "to_charge": 1, "G₀W₀'s_level_with_the_atoms_held_eV": 1.82, "r²SCAN's_relaxation_energy_eV": 0.5, "change_in_a_larger_supercell_eV": -0.01}]}, "(0/−1)": {"r²SCAN's_level_as_percent_of_HSE06's_gap": 100, "G₀W₀'s_level_above_its_valence_band_eV": 3.75, "as_percent_of_its_gap": 92, "steps": [{"from_charge": 0, "to_charge": -1, "G₀W₀'s_level_with_the_atoms_held_eV": 4.63, "r²SCAN's_relaxation_energy_eV": 0.78, "change_in_a_larger_supercell_eV": -0.1}]}}}}, "HSE06": {"method": {"name": "HSE06 supercell at one k-point, with the atoms relaxed from where r²SCAN left them after a search in PBEsol, and corrected for its size, with r²SCAN's changes of energy in a larger supercell of 144 atoms", "program": "Our DFT code, after the semilocal runs in VASP 6.6.1, with our own scripts for the search, the relaxations and the size correction", "known_error": "As it's run here, against 18 measured levels of s and p elements on a site (13 in Si or Ge), this method was 0.08 eV off on average, or 9% of the gap (36% at worst), and mostly too high, where guessing mid-gap is 32% off. That passed our mark. The tests of the method as it's run here weren't blind: the calculation, and our rules for which values count, were refined after results on those cases had been seen, though nothing was fitted to them."}, "values": {"host_band_gap_eV": 3.73, "stable_charges": [2, 1, 0, -1], "transition_levels": [{"charges": "+2/+1", "above_valence_band_eV": 1.74, "below_conduction_band_eV": 1.99}, {"charges": "+1/0", "above_valence_band_eV": 2.32, "below_conduction_band_eV": 1.41}, {"charges": "0/-1", "above_valence_band_eV": 3.62, "below_conduction_band_eV": 0.11}], "capture_of_a_carrier": {"charge_before": 2, "captures": "electron", "zero_phonon_line_eV": 1.99, "relaxation_energy_eV": 0.76, "mean_phonon_energy_meV": 80, "huang_rhys_factor": 9.5, "classical_barrier_to_nonradiative_capture_eV": 0.49, "emission_peak_if_radiative_eV": 1.23, "emission_width_at_300_K_eV": 0.61}}}, "DD-RSH-CAM": {"method": {"name": "DD-RSH-CAM supercell at one k-point, with the atoms relaxed from where r²SCAN left them after a search in PBEsol, and corrected for its size, with r²SCAN's changes of energy in a larger supercell of 144 atoms", "program": "Our DFT code, after the semilocal runs in VASP 6.6.1, with our own scripts for the search, the relaxations and the size correction", "known_error": "As it's run here, against 16 measured levels of s and p elements on a site (13 in Si or Ge), this method was 0.10 eV off on average, or 10% of the gap (42% at worst), and mostly too high, where guessing mid-gap is 31% off. That passed our mark. It gave no value for 2 more. The tests of the method as it's run here weren't blind: the calculation, and our rules for which values count, were refined after results on those cases had been seen, though nothing was fitted to them."}, "values": {"host_band_gap_eV": 4.26, "stable_charges": [2, 1, 0, -1], "transition_levels": [{"charges": "+2/+1", "above_valence_band_eV": 2.25, "below_conduction_band_eV": 2.01}, {"charges": "+1/0", "above_valence_band_eV": 2.89, "below_conduction_band_eV": 1.37}, {"charges": "0/-1", "above_valence_band_eV": 4.07, "below_conduction_band_eV": 0.19}], "capture_of_a_carrier": {"charge_before": 1, "captures": "hole", "zero_phonon_line_eV": 2.25, "relaxation_energy_eV": 0.74, "mean_phonon_energy_meV": 71, "huang_rhys_factor": 10.4, "classical_barrier_to_nonradiative_capture_eV": 0.77, "emission_peak_if_radiative_eV": 1.51, "emission_width_at_300_K_eV": 0.57}}}}, "formation_energy_from_the_elements_in_mid_gap": {"about": "The guest comes from its element at 0 K, and any atom that it replaces returns to its own, so no compound limits their chemical potentials. The Fermi level is in the middle of HSE06's gap, and each method has its own lowest charge there. The elements have r²SCAN's structures and magnetic orders in each method, but for weak moments and moves worth under 0.05 eV, and any change that r²SCAN found in a larger supercell is added in each. Unless it's noted otherwise, the r²SCAN and rev-vdW-DF2 values are VASP's, shifted by our DFT code's difference from it on single points in r²SCAN. The HSE06 value comes from the same code and supercells as its levels, with no dispersion forces. The rev-vdW-DF2 value comes from single points in VASP on r²SCAN's structures and spins, at each charge within 0.5 eV of the lowest in r²SCAN. HSE06's and rev-vdW-DF2's formation energies haven't been checked against measurements. HSE06's value rests on elemental Y, and a hybrid is poorly suited to a metal with partly filled d bands.", "r²SCAN": {"program": "VASP, shifted towards our DFT code", "charge": 1, "energy_eV": 5.47}, "HSE06": {"program": "our DFT code", "charge": 1, "energy_eV": 5.66, "by_charge_with_fermi_level_at_valence_band_top_eV": {"+2": 2.05, "+1": 3.79, "0": 6.11, "−1": 9.73}}, "rev-vdW-DF2": {"program": "VASP, shifted towards our DFT code", "charge": 1, "energy_eV": 5.29}, "agreement": {"on_the_sign": "they agree", "spread_eV": 0.37, "spread_as_percent_of_the_mean_size": 7}}, "explaining_quantities": {"about": "These are for the first supercell, and the charges that came out stable, except those whose energy is only an estimate. Each functional relaxes from the last one's structure, and stops once it's predicted to gain under 8 meV more (16 in r²SCAN, after its first step), so distances may be a few hundredths of an Å off its own minimum, or still the last one's. One k-point can split bonds that should be equal, by as much as 6% for a soft centre in a narrow gap, and so a splitting of that size doesn't show a real distortion. A guest's move off its site may be false too. Orbitals are Kohn–Sham ones at the supercell's one k-point, which misses the band edges, and count from that functional's own valence-band top with no correction for the cell's charge, so they aren't transition levels. The nearest atoms needn't all be bonded.", "host_band_edges_on_r²SCAN's_structure_with_the_mean_potentials_aligned": {"r²SCAN": {"valence_band_top_eV": 0.0, "conduction_band_bottom_eV": 2.99}, "HSE06": {"valence_band_top_eV": -0.67, "conduction_band_bottom_eV": 3.04}}, "host_static_permittivity_in_r²SCAN_principal_values": [9.7, 9.8, 11.6], "r²SCAN": {"moments_and_shares": "within VASP's atomic spheres", "nearest_atoms_of_the_replaced_atom_Å": {"N": [2.13, 2.13, 2.2, 2.21]}, "by_charge": {"+2": {"nearest_atoms_Å": {"N": [2.06, 2.06, 2.13, 2.13]}, "guest_off_its_site_Å": 0.04, "largest_move_of_a_host_atom_Å": 0.09, "the_cell's_moment_μB": 0, "highest_filled_orbital": {"eV": -0.14, "percent_on_the_guest": 0}, "lowest_empty_orbital": {"eV": 1.72, "percent_on_the_guest": 22}}, "+1": {"nearest_atoms_Å": {"N": [2.13, 2.13, 2.23, 2.24]}, "guest_off_its_site_Å": 0.06, "largest_move_of_a_host_atom_Å": 0.08, "the_cell's_moment_μB": 1, "moment_on_the_guest_μB": 0.05, "highest_filled_orbital": {"eV": 1.22, "percent_on_the_guest": 20}, "lowest_empty_orbital": {"eV": 2.08, "percent_on_the_guest": 20}}, "0": {"nearest_atoms_Å": {"N": [2.19, 2.19, 2.31, 2.34]}, "guest_off_its_site_Å": 0.08, "largest_move_of_a_host_atom_Å": 0.2, "the_cell's_moment_μB": 0, "highest_filled_orbital": {"eV": 1.63, "percent_on_the_guest": 18}, "lowest_empty_orbital": {"eV": 3.51, "percent_on_the_guest": 34}}, "-1": {"nearest_atoms_Å": {"N": [2.29, 2.32, 2.33, 2.36]}, "guest_off_its_site_Å": 0.28, "largest_move_of_a_host_atom_Å": 0.35, "the_cell's_moment_μB": 1, "moment_on_the_guest_μB": 0.25, "highest_filled_orbital": {"eV": 2.54, "percent_on_the_guest": 36}, "lowest_empty_orbital": {"eV": 3.44, "percent_on_the_guest": 36}}}}, "HSE06": {"moments_and_shares": "Hirshfeld's and Voronoi's, in our DFT code", "nearest_atoms_of_the_replaced_atom_Å": {"N": [2.12, 2.12, 2.19, 2.21]}, "by_charge": {"+2": {"nearest_atoms_Å": {"N": [2.04, 2.04, 2.1, 2.1]}, "guest_off_its_site_Å": 0.04, "largest_move_of_a_host_atom_Å": 0.11, "the_cell's_moment_μB": 0, "highest_filled_orbital": {"eV": -0.14, "percent_on_the_guest": 0}, "lowest_empty_orbital": {"eV": 2.89, "percent_on_the_guest": 21}}, "+1": {"nearest_atoms_Å": {"N": [2.11, 2.11, 2.22, 2.23]}, "guest_off_its_site_Å": 0.07, "largest_move_of_a_host_atom_Å": 0.08, "the_cell's_moment_μB": 1, "moment_on_the_guest_μB": 0.13, "highest_filled_orbital": {"eV": 1.57, "percent_on_the_guest": 19}, "lowest_empty_orbital": {"eV": 3.07, "percent_on_the_guest": 18}}, "0": {"nearest_atoms_Å": {"N": [2.17, 2.18, 2.31, 2.35]}, "guest_off_its_site_Å": 0.07, "largest_move_of_a_host_atom_Å": 0.21, "the_cell's_moment_μB": 0, "highest_filled_orbital": {"eV": 1.93, "percent_on_the_guest": 16}, "lowest_empty_orbital": {"eV": 4.3, "percent_on_the_guest": 23}}, "-1": {"nearest_atoms_Å": {"N": [2.29, 2.31, 2.31, 2.37]}, "guest_off_its_site_Å": 0.27, "largest_move_of_a_host_atom_Å": 0.37, "the_cell's_moment_μB": 1, "moment_on_the_guest_μB": 0.3, "highest_filled_orbital": {"eV": 2.88, "percent_on_the_guest": 28}, "lowest_empty_orbital": {"eV": 4.21, "percent_on_the_guest": 26}}}}, "DD-RSH-CAM": {"moments_and_shares": "Hirshfeld's and Voronoi's, in our DFT code", "nearest_atoms_of_the_replaced_atom_Å": {"N": [2.12, 2.12, 2.19, 2.21]}, "by_charge": {"+2": {"nearest_atoms_Å": {"N": [2.04, 2.04, 2.1, 2.1]}, "guest_off_its_site_Å": 0.04, "largest_move_of_a_host_atom_Å": 0.12, "the_cell's_moment_μB": 0, "highest_filled_orbital": {"eV": -0.14, "percent_on_the_guest": 0}, "lowest_empty_orbital": {"eV": 3.75, "percent_on_the_guest": 21}}, "+1": {"nearest_atoms_Å": {"N": [2.11, 2.11, 2.22, 2.23]}, "guest_off_its_site_Å": 0.06, "largest_move_of_a_host_atom_Å": 0.08, "the_cell's_moment_μB": 1, "moment_on_the_guest_μB": 0.11, "highest_filled_orbital": {"eV": 1.67, "percent_on_the_guest": 20}, "lowest_empty_orbital": {"eV": 3.99, "percent_on_the_guest": 18}}, "0": {"nearest_atoms_Å": {"N": [2.17, 2.17, 2.31, 2.35]}, "guest_off_its_site_Å": 0.07, "largest_move_of_a_host_atom_Å": 0.21, "the_cell's_moment_μB": 0, "highest_filled_orbital": {"eV": 2.12, "percent_on_the_guest": 17}, "lowest_empty_orbital": {"eV": 5.01, "percent_on_the_guest": 21}}, "-1": {"nearest_atoms_Å": {"N": [2.29, 2.3, 2.31, 2.37]}, "guest_off_its_site_Å": 0.27, "largest_move_of_a_host_atom_Å": 0.37, "the_cell's_moment_μB": 1, "moment_on_the_guest_μB": 0.3, "highest_filled_orbital": {"eV": 3.03, "percent_on_the_guest": 29}, "lowest_empty_orbital": {"eV": 4.93, "percent_on_the_guest": 25}}}}}, "structure": {"host": {"relaxed_in": "r²SCAN", "relaxed_by": "our DFT code", "cell": {"a": 11.845, "b": 3.271, "c": 5.736, "beta": 118.34}, "sites": [["Y", "2a", 0, 0, 0], ["Al", "2a", 0.2359, 0, 0.8852], ["Al", "2a", 0.4979, 0, 0.4855], ["Al", "2a", 0.7508, 0, 0.414], ["N", "2a", 0.053, 0, 0.6809], ["N", "2a", 0.3036, 0, 0.2896], ["N", "2a", 0.5731, 0, 0.2669], ["N", "2a", 0.7878, 0, 0.784]], "starting_structure": "an ordered model of a disordered alloy, made by putting other elements into a structure from the Materials Project or the Crystallography Open Database and relaxing it with the learned potential PET-OMat"}, "defect_in_r²SCAN": {"supercell_vectors_Å": [[0.0, -9.812, 0.0], [9.133, 0.0, 5.029], [-8.634, -4.906, 5.067]], "the_16_nearest_atoms_from_the_guest_by_charge_Å": {"+2": [["N", 0.18, 1.55, 1.35], ["N", 0.18, -1.55, 1.35], ["N", 1.49, 0.0, -1.52], ["N", -1.85, 0.0, -1.06], ["Al", 3.19, 0.0, -0.5], ["N", 2.88, 0.0, 1.49], ["Al", -1.35, -1.61, 2.48], ["Al", -1.35, 1.61, 2.48], ["Y", 0.04, 3.27, 0.02], ["Al", -1.29, 0.0, -3.0], ["Y", 0.04, -3.27, 0.02], ["Al", 1.95, 1.61, 2.11], ["Al", 1.95, -1.62, 2.11], ["Al", -2.8, 1.69, -0.52], ["Al", -2.8, -1.7, -0.53], ["Al", 1.38, 1.68, -2.59]], "+1": [["N", 0.2, -1.57, 1.41], ["N", 0.2, 1.58, 1.41], ["N", 1.59, 0.01, -1.57], ["N", -1.96, 0.01, -1.08], ["Al", 3.2, 0.01, -0.5], ["Al", -1.31, 0.01, -2.96], ["Y", 0.05, -3.24, 0.05], ["Y", 0.05, 3.25, 0.04], ["Al", -1.33, -1.61, 2.5], ["Al", -1.32, 1.62, 2.5], ["N", 2.89, 0.0, 1.51], ["Al", -2.8, -1.67, -0.52], ["Al", -2.8, 1.68, -0.52], ["Al", 1.94, -1.61, 2.14], ["Al", 1.94, 1.62, 2.14], ["Al", 1.41, -1.66, -2.57]], "0": [["N", 0.23, 1.62, 1.45], ["N", 0.23, -1.62, 1.46], ["N", 1.65, 0.01, -1.61], ["N", -2.05, 0.01, -1.12], ["Al", -1.33, 0.01, -2.93], ["Y", 0.06, -3.22, 0.06], ["Y", 0.06, 3.23, 0.05], ["Al", 3.2, 0.01, -0.52], ["Al", -1.29, -1.62, 2.52], ["Al", -1.29, 1.63, 2.51], ["Al", -2.8, -1.64, -0.54], ["N", 2.92, 0.01, 1.52], ["Al", -2.8, 1.66, -0.54], ["Al", 1.95, -1.61, 2.15], ["Al", 1.95, 1.62, 2.15], ["Al", 1.44, -1.63, -2.56]], "-1": [["N", 1.78, 0.01, -1.45], ["N", 0.29, -1.55, 1.7], ["N", 0.29, 1.56, 1.7], ["N", -2.14, 0.01, -0.98], ["Al", -1.33, 0.01, -2.75], ["Y", 0.11, -3.14, 0.27], ["Y", 0.11, 3.15, 0.27], ["Al", 1.48, -1.63, -2.34], ["Al", 1.49, 1.65, -2.33], ["Al", -2.76, -1.65, -0.34], ["Al", -2.76, 1.67, -0.34], ["Al", 3.26, 0.01, -0.3], ["Al", -1.23, -1.59, 2.72], ["Al", -1.23, 1.61, 2.72], ["N", 3.0, 0.01, 1.74], ["Al", 1.99, -1.58, 2.36]]}}}, "notes": {"on all the methods": ["Charges from +2 to −4 were calculated, in a supercell of 72 atoms whose images lie 9.8 Å apart. There, at one mean-value k-point, away from Γ, VASP relaxed 58 defect structures with PBEsol, and then, with r²SCAN, the best at each charge that the defect held. A relaxation stops, often at its first step in the second functional, once it is predicted to gain under 4 meV more in the first or 8 meV in the second (16 after its first step), and that gain is counted. One that runs out of steps may have up to 50 meV left. The size correction (after Kumagai and Oba) uses a static permittivity of 9.7 to 11.6 by axis. Of the structures in PBEsol, 16 began from random distortions, at charges of +2, +1, 0 and −1. Where PBEsol left other forms near the best there, the lowest few were relaxed in r²SCAN too. Last, three in PBEsol began from the best structure of a nearby charge. That stage found no clearly lower state that is counted.", "Spin–orbit coupling is left out, and could move a level in the 6p shell of Bi by half an eV or more, though hardly one in its 6s shell.", "Only the nearest neighbours are listed, so longer bonds may be left out.", "Every value leaves out spin–orbit coupling, which in r²SCAN hardly changes the host's gap.", "The host was relaxed with its symmetry kept. On a coarser k-mesh that both codes took, VASP's gap with the supercell's PAW files differs from our DFT code's in HSE06 by −0.021 eV (−0.6%), and in DD-RSH-CAM by −0.032 eV (−0.8%).", "DD-RSH-CAM's share of exact exchange comes from the electronic permittivity in r²SCAN, and wasn't made self-consistent. Fitted to the screening in the random-phase approximation on r²SCAN's bands, its inverse range is 1.39 Å⁻¹.", "The search can still miss a lower structure. In 91 settled defects of a random sample, twelve further random starting structures at each charge that they held lowered the least energy at some Fermi level by over 0.1 eV in 11, in r²SCAN's first supercell. The median of those falls was 0.4 eV (17% of the gap), and the largest 1.9 eV. Counting unstable charges too, 27 of 424 states fell by over 0.1 eV. This record's values include no such further random structures.", "To scale any error here, 0.1 eV is 2.7% of this crystal's gap in HSE06. The tests and other runs of ours that the methods' notes cite mostly used earlier builds of the programs."], "on r²SCAN": ["Aligned by the mean electrostatic potential, HSE06's valence-band top lies 0.67 eV below r²SCAN's, and its conduction-band bottom 0.05 eV above r²SCAN's, whose gap is 2.99 eV with the supercell's settings. Unless it is said below, a deep level stays put while those edges move, so its depth changes by that edge's shift.", "With r²SCAN, VASP also relaxed the states that are stable or nearly so in a larger supercell, of 144 atoms whose images lie 12.4 Å apart, and corrected them likewise. That changed their energies by −0.02 eV at +2, +0.01 eV at +1, 0.00 eV at 0 and −0.10 eV at −1. The results include those changes, while the structures and the relaxation that follows a capture are the first cell's. Any other charge takes the change of the nearest one that was repeated. Counting from the valence-band top, the first cell alone gave (+2/+1) at 1.58 eV; (+1/0) at 2.31 eV.", "At a charge of +2, it has 4 N at 2.06 to 2.13 Å, where Y had 4 N at 2.12 to 2.21 Å. At a charge of +1, with one unpaired electron and 79% of the atoms' spin on four N, it has 4 N at 2.13 to 2.24 Å, where Y had 4 N at 2.12 to 2.21 Å. At a charge of 0, it has 4 N at 2.19 to 2.34 Å, where Y had 4 N at 2.12 to 2.21 Å. At a charge of −1, with one unpaired electron and 37% of the atoms' spin on one Bi, it has 4 N at 2.29 to 2.36 Å, where Y had 4 N at 2.12 to 2.21 Å, and lies 0.3 Å off the site.", "These energies put the crystal 276 meV per atom above its competing phases of other formulas, so it is taken as level with them, which narrows the chemical potentials' range or fixes them.", "At a charge of +2 the defect can capture an electron from the conduction-band bottom, which frees 2.10 eV. The atoms then move, by 1.1 amu^½ Å in mass-weighted distance, and give 0.70 eV to phonons, so the emission peaks at 1.40 eV. Of that relaxation, 0.20 eV is the correction for the cell's size, mostly for the ions' polarisation beyond it. The motion and its forces are only those within the cell. By the forces that set off that motion, the phonons' mean energy is 80 meV, and so the Huang–Rhys factor is 8.7. That makes the band 0.56 eV wide at half its height in the cold, and 0.58 eV at 300 K. The two states' parabolas cross 0.70 eV up, which is the classical barrier to capture without light. Any error in HSE06's gap passes into these energies. Stiff modes rule the phonons' mean energy, so the Huang–Rhys factor is a lower bound. In our tests of an earlier version of this method in GaN, emission peaks were 0.15 to 0.9 eV too low, or 4 to 26% of its gap.", "With the Fermi level at the valence-band top, the formation energy is 15.23 eV at a charge of −3 and 19.26 eV at −4. By these runs those charges are never stable, and in a larger cell the defect may not keep them.", "N₂ is taken as no richer than at 1000 K and 1 bar, and all else is at 0 K. With the Fermi level less than 0.44 eV above the valence-band top its energy is below zero, so it would form until it had pushed the Fermi level back. No growth is in equilibrium with so unstable a crystal. ", "At a charge of −2, where it isn't stable, the last carriers may be the band's own, which only so small a cell holds near the defect. The level (0/−1) lies inside r²SCAN's own conduction band, and would leave the gap if it moved with that edge to HSE06's. The level (0/−1) lies so near the conduction-band bottom that the charge −1 may not be stable. HSE06 often makes so wide a gap too narrow, by a few tenths of an eV or, in the widest, by over 2 eV, so levels may lie further from one edge or both than is given, and one just inside the true gap may be missed. The edges' error also passes into the formation energies of charged states, and of those with a shallow or localised carrier.", "The chemical potentials rest on energies at 0 K in r²SCAN, by our DFT code, of the elements, the host and any competing phases, each relaxed within its symmetry and searched for lower magnetic states in small cells. Those phases were picked from lists of known and predicted crystals by earlier calculations and learned potentials' estimates, so one may have been missed. Unmeasured cells that seem to be only the host with a little of the guest weren't counted."], "on HSE06": ["Our DFT code then relaxed the perfect cell and eight of the defect's structures in HSE06, on the same lattice. The perfect cell's atoms moved by up to 0.01 Å, which gained 0.02 eV, and the defect's structures were given the same moves beforehand. The valence-band top and the gap of 3.73 eV are HSE06's by our DFT code for the crystal's own cell, whose atoms were relaxed likewise, but on a k-mesh and with its symmetry kept. That widened the gap by 0.02 eV.", "At each structure's end our DFT code searched for a lower electronic state, with the net spin free. The atoms were held in that search, so it can miss a state that is lower only once they have moved. For the states that count it found none more than 0.03 eV lower.", "With r²SCAN, VASP also relaxed the states that are stable or nearly so in a larger supercell, of 144 atoms whose images lie 12.4 Å apart, and corrected them likewise. That changed their energies by −0.02 eV at +2, +0.01 eV at +1, 0.00 eV at 0 and −0.10 eV at −1. HSE06 wasn't run in that cell, and its energies at those charges are given the same changes. Any other charge takes the change of the nearest one that was repeated.", "As the Fermi level rises through the gap, the defect's charge goes from +2 to +1, then 0, then −1. (+2/+1) lies 1.74 eV above the valence-band top and 1.99 eV below the conduction-band bottom. (+1/0) lies 2.32 eV above the valence-band top and 1.41 eV below the conduction-band bottom. (0/−1) lies 3.62 eV above the valence-band top and 0.11 eV below the conduction-band bottom.", "Counting from the valence-band top, the study from r²SCAN's energies, in HSE06's gap of 3.71 eV on r²SCAN's structure, has (+2/+1) at 1.61 eV; (+1/0) at 2.30 eV; (0/−1) at 3.69 eV.", "At a charge of +2, it has 4 N at 2.04 to 2.10 Å, where Y had 4 N at 2.12 to 2.21 Å. At a charge of +1, with one unpaired electron and 82% of the atoms' spin on four N and one Bi, it has 4 N at 2.11 to 2.23 Å, where Y had 4 N at 2.12 to 2.21 Å. At a charge of 0, it has 4 N at 2.17 to 2.35 Å, where Y had 4 N at 2.12 to 2.21 Å. At a charge of −1, with one unpaired electron and 30% of the atoms' spin on one Bi, it has 4 N at 2.29 to 2.37 Å, where Y had 4 N at 2.12 to 2.21 Å, and lies 0.3 Å off the site.", "The defect's own relaxation in HSE06 gained 0.02 eV at +2, 0.01 eV at +1, 0.01 eV at 0, 0.02 eV at −1, 0.02 eV at −2, 0.03 eV at −3 and 0.02 eV at −4.", "At a charge of +2 the defect can capture an electron from the conduction-band bottom, which frees 1.99 eV. The atoms then move, by 1.2 amu^½ Å in mass-weighted distance, and give 0.76 eV to phonons, so the emission peaks at 1.23 eV. Of that relaxation, 0.20 eV is the correction for the cell's size, mostly for the ions' polarisation beyond it. The motion and its forces are only those within the cell. By the forces that set off that motion, the phonons' mean energy is 80 meV, and so the Huang–Rhys factor is 9.5. That makes the band 0.58 eV wide at half its height in the cold, and 0.61 eV at 300 K. The two states' parabolas cross 0.49 eV up, which is the classical barrier to capture without light. Any error in HSE06's gap passes into these energies. Stiff modes rule the phonons' mean energy, so the Huang–Rhys factor is a lower bound. This hybrid's light, as it's calculated here, wasn't checked against measurement.", "The level (0/−1) lies so near the conduction-band bottom that the charge −1 may not be stable. HSE06 often makes so wide a gap too narrow, by a few tenths of an eV or, in the widest, by over 2 eV, so levels may lie further from one edge or both than is given, and one just inside the true gap may be missed."], "on DD-RSH-CAM": ["Our DFT code then relaxed the perfect cell and eight of the defect's structures in DD-RSH-CAM, on the same lattice. The perfect cell's atoms moved by up to 0.01 Å, which gained 0.03 eV, and the defect's structures were given the same moves beforehand. The valence-band top and the gap of 4.26 eV are DD-RSH-CAM's by our DFT code for the crystal's own cell, whose atoms were relaxed likewise, but on a k-mesh and with its symmetry kept. That widened the gap by 0.04 eV. DD-RSH-CAM's share of exact exchange falls from 100% at short range to 20% at long range, which is the inverse of the crystal's electronic permittivity, and is half way between at 0.3 Å.", "At each structure's end our DFT code searched for a lower electronic state, with the net spin free. The atoms were held in that search, so it can miss a state that is lower only once they have moved. For the states that count it found none more than 0.03 eV lower.", "With r²SCAN, VASP also relaxed the states that are stable or nearly so in a larger supercell, of 144 atoms whose images lie 12.4 Å apart, and corrected them likewise. That changed their energies by −0.02 eV at +2, +0.01 eV at +1, 0.00 eV at 0 and −0.10 eV at −1. DD-RSH-CAM wasn't run in that cell, and its energies at those charges are given the same changes. Any other charge takes the change of the nearest one that was repeated.", "As the Fermi level rises through the gap, the defect's charge goes from +2 to +1, then 0, then −1. (+2/+1) lies 2.25 eV above the valence-band top and 2.01 eV below the conduction-band bottom. (+1/0) lies 2.89 eV above the valence-band top and 1.37 eV below the conduction-band bottom. (0/−1) lies 4.07 eV above the valence-band top and 0.19 eV below the conduction-band bottom.", "Counting from the valence-band top, the study from r²SCAN's energies, in HSE06's gap of 3.7 eV, has (+2/+1) at 1.61 eV; (+1/0) at 2.30 eV; (0/−1) at 3.69 eV. That puts (+2/+1) 2.10 eV, (+1/0) 1.41 eV and (0/−1) 0.02 eV below HSE06's conduction-band bottom.", "At a charge of +2, it has 4 N at 2.04 to 2.10 Å, where Y had 4 N at 2.12 to 2.21 Å. At a charge of +1, with one unpaired electron and 83% of the atoms' spin on four N and one Bi, it has 4 N at 2.11 to 2.23 Å, where Y had 4 N at 2.12 to 2.21 Å. At a charge of 0, it has 4 N at 2.17 to 2.35 Å, where Y had 4 N at 2.12 to 2.21 Å. At a charge of −1, with one unpaired electron and 42% of the atoms' spin on one Bi and one N, it has 4 N at 2.29 to 2.37 Å, where Y had 4 N at 2.12 to 2.21 Å, and lies 0.3 Å off the site.", "The defect's own relaxation in DD-RSH-CAM gained 0.03 eV at +2, 0.01 eV at +1, 0.02 eV at 0, 0.02 eV at −1, 0.03 eV at −2, 0.15 eV at −3 and 0.04 eV at −4.", "At a charge of +1 the defect can capture a hole from the valence-band top, which frees 2.25 eV. The atoms then move, by 1.2 amu^½ Å in mass-weighted distance, and give 0.74 eV to phonons, so the emission peaks at 1.51 eV. Of that relaxation, 0.20 eV is the correction for the cell's size, mostly for the ions' polarisation beyond it. The motion and its forces are only those within the cell. By the forces that set off that motion, the phonons' mean energy is 71 meV, and so the Huang–Rhys factor is 10. That makes the band 0.54 eV wide at half its height in the cold, and 0.57 eV at 300 K. The two states' parabolas cross 0.77 eV up, which is the classical barrier to capture without light. Any error in DD-RSH-CAM's gap passes into these energies. Stiff modes rule the phonons' mean energy, so the Huang–Rhys factor is a lower bound. This hybrid's light, as it's calculated here, wasn't checked against measurement."]}, "run_times": ["HSE06 single point, with a search for lower states, in our DFT code, 2 runs (72 atoms): 175 to 574 s each on 8 vCPUs (AMD EPYC, Intel Xeon).", "HSE06 relaxation, with a search for lower states, in our DFT code, 9 runs (72 atoms): 117 to 1,620 s each on 8 vCPUs (AMD EPYC, Intel Xeon).", "HSE06 band edges of the host in our DFT code (8 atoms): 15 s on 16 vCPUs (AMD EPYC).", "HSE06 relaxation of the host's own cell in our DFT code (8 atoms): 34 s on 8 vCPUs (AMD EPYC).", "HSE06 band edges of the host in our DFT code (8 atoms): 35 s on 8 vCPUs (Intel Xeon).", "DD-RSH-CAM single point, with a search for lower states, in our DFT code, 2 runs (72 atoms): 261 to 330 s each on 8 vCPUs (AMD EPYC, Intel Xeon).", "DD-RSH-CAM relaxation, with a search for lower states, in our DFT code, 9 runs (72 atoms): 179 to 2,533 s each on 8 vCPUs (AMD EPYC, Intel Xeon).", "DD-RSH-CAM band edges of the host in our DFT code (8 atoms): 25 s on 16 vCPUs (AMD EPYC).", "DD-RSH-CAM relaxation of the host's own cell in our DFT code (8 atoms): 42 s on 8 vCPUs (AMD EPYC).", "DD-RSH-CAM band edges of the host in our DFT code (8 atoms): 39 s on 8 vCPUs (AMD EPYC).", "HSE06 single point of a reference in our DFT code, 2 runs (2 atoms): 55 to 66 s each on 8 vCPUs (Intel Xeon).", "r²SCAN single point, with a search for lower states, in our DFT code, 5 runs (72 atoms): 29 to 538 s each on 8 vCPUs (AMD EPYC, Intel Xeon).", "r²SCAN single point of a reference in our DFT code, 2 runs (2 atoms): 7 to 10 s each on 8 vCPUs (AMD EPYC, Intel Xeon).", "G₀W₀ of the host in our DFT code (8 atoms): 34 s on 16 vCPUs (Intel Xeon).", "G₀W₀ of a doped supercell in our DFT code, 2 runs (72 atoms): 87 to 220 s each on 16 vCPUs (Intel Xeon)."]}